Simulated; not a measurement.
{"title": "GeH₄(g) + Cl* → H* + GeH₃Cl(g), at a surface Ge atom next to Ge on Cl-covered Si(001)-2×1", "sort": "exchange with a surface group", "process": "epitaxy on Si from the vapour, or its doping, pretreatment or contamination", "equation": "GeH₄(g) + Cl* → H* + GeH₃Cl(g)", "surface": "Cl-covered Si(001)-2×1: rows of dimers, eight to a cell. Each dangling bond bears Cl. The site is the two atoms of one dimer (Ge and Ge), which each bear Cl. The step takes place at the first of those two atoms. In the equation, * marks a group on the surface.", "molecules": ["germane"], "series": [{"series": "exchange with a surface group, as the reaction changes (crystal: Si; face: (001)-2×1; cover of the other sites: Cl; at a surface Ge atom next to Ge)", "what_changes": "the reaction", "here": "GeH₄(g) + Cl* → H* + GeH₃Cl(g)"}, {"series": "exchange with a surface group, as the site's atoms change (reaction: GeH₄(g) + Cl* → H* + GeH₃Cl(g); crystal: Si; face: (001)-2×1; cover of the other sites: Cl)", "what_changes": "the site's atoms", "here": "at a surface Ge atom next to Ge"}], "method": {"slab": "The slab has 7 atomic layers, and was built at the bulk's r²SCAN+rVV10 lattice constants. Its lowest two layers are held, as is the underside's ending of H. The top's reconstruction and cover were chosen, and weren't tested against others. For this record DFT relaxed all but the 64 held atoms of the slab's 160 (Ge₂Si₁₁₀H₃₂Cl₁₆), in a periodic cell of 15.37 by 15.37 Å at 90° (2.36 nm²) that is 27.5 Å high.", "dft": "Plane-wave PAW DFT in our DFT code, with a cutoff of 510 eV (around which the plane waves fade out), the single k-point (0.25, 0.25), Gaussian smearing of 0.02 eV and a dipole correction. Each gas is one molecule in a box, at the same cutoff. Structures were converged on r²SCAN+rVV10's own forces, to 0.03 eV/Å unless a doubt says otherwise, by our optimiser, in which a learned potential only chooses the next point. Each energy is then a single point with a search for lower electronic states, magnetic ones included. The values in HSE06-D3(BJ), rev-vdW-DF2, RPBE and ωB97M-V are such single points on r²SCAN+rVV10's structures, and not those methods' own minima or saddles. RPBE has no dispersion term, so can put a state that dispersion binds, as it does a large adsorbed molecule, far too high.", "search": "Paths were searched with the potential PET-MAD (PET-MAD-S 1.6, learned from r²SCAN without spin), with D3(BJ) added. From 1 choice of reacting atoms it relaxed 112 poses with the bonds half made, tried to climb from 17 of them to saddles, and drove the bonds from 10 other starts, and found 12 paths, repeats included. 3 of the lowest paths were then tried in DFT. The record gives one that runs downhill from the gas if there is one, and otherwise the lowest, preferring those without side reactions. Each saddle has a negative curvature in DFT, and was followed down on both sides. A lower path, or another reaction altogether, may exist. Any barrier between the gas and the path's start wasn't searched for in DFT.", "zero_point_terms": "They are harmonic, from the vibrations of 10 atoms at and around the reacting bonds, with all the others held. Each is for r²SCAN+rVV10's own states, and needn't suit a method whose value is between others.", "warnings": "The optimiser's points go through the program's interface for dynamics, which can warn of a trajectory's energy whenever the search jumps to an unrelated structure. A real change of electronic state at a given structure shows against its single point, and is then listed as a doubt."}, "known_errors": ["This sort of step hasn't been checked against measurements. Where 17 of our saddles' energies from the gas were set against experiments, mostly for small molecules on silicon and metals, r²SCAN+rVV10 was off by 0.38 eV on average (70% of their mean size), and too low in 16. On the same structures the error was 0.30 eV (55%) in rev-vdW-DF2, 0.28 eV (51%) in RPBE.", "In 94 random steps of this kind, a second search with two to four times the tries found a path more than 0.1 eV lower, or one with no barrier, in 6, where barriers averaged 1.0 eV. Six slower ones hadn't ended, and neither search can find a mechanism that wasn't among its routes.", "On our structures, mostly of non-metals, VASP's single points repeated 133 of r²SCAN+rVV10's barriers to 0.008 eV on average (1% of their mean size), and 159 reaction energies to 0.012 eV (1%). A finer k-mesh moved such values by under 0.01 eV on average (under 1%), and by 0.17 eV at most.", "Energies are electronic ones, extrapolated to no smearing, with no zero-point, thermal or entropy terms and no spin–orbit coupling. They hold for this slab and coverage, and the slab's size wasn't varied for this case."], "reacting_bonds": {"site_and_mechanism": "the two bonds swap partners", "bonds_to_form": ["H162–Ge11", "Ge161–Cl159"], "bonds_to_break": ["H162–Ge161", "Ge11–Cl159"]}, "outcome": "Two saddles were found on the path.", "values": [{"quantity": "barrier", "definition": "The energy of saddle 2 less that of the path's start. It's the path's largest rise from a minimum to a later saddle.", "eV": {"r²SCAN+rVV10": 1.41, "HSE06-D3(BJ)": 1.39, "rev-vdW-DF2": 1.3, "RPBE": 1.98, "ωB97M-V": 1.42}, "agreement": "The slab's 4 methods with dispersion span 0.12 eV, or 9% of r²SCAN+rVV10's value.", "zero_point_term_to_add_eV": {"r²SCAN+rVV10": -0.01}}, {"quantity": "saddle's energy from the gas", "definition": "The energy of saddle 2 less that of the reactants apart. It's negative where the saddle lies below the gas's level.", "eV": {"r²SCAN+rVV10": 1.27, "HSE06-D3(BJ)": 1.2, "rev-vdW-DF2": 1.17, "RPBE": 2.06, "ωB97M-V": 1.25}, "agreement": "The slab's 4 methods with dispersion agree on the sign, and span 0.10 eV, or 8% of r²SCAN+rVV10's value. RPBE, without dispersion, has the same sign as r²SCAN+rVV10.", "zero_point_term_to_add_eV": {"r²SCAN+rVV10": 0.01}}, {"quantity": "reverse barrier", "definition": "The energy of saddle 2 less that of the path's end. It's the largest such rise on the way back from the path's end.", "eV": {"r²SCAN+rVV10": 1.22, "HSE06-D3(BJ)": 1.22, "rev-vdW-DF2": 1.07, "RPBE": 1.19, "ωB97M-V": 1.4}, "agreement": "The slab's 4 methods with dispersion span 0.33 eV, or 27% of r²SCAN+rVV10's value.", "zero_point_term_to_add_eV": {"r²SCAN+rVV10": -0.05}}, {"quantity": "largest rise", "definition": "Each method's own largest rise from one state to a later one, between the reactants and the products, among the states that it calculated. In r²SCAN+rVV10 it's from the path's start to saddle 2.", "eV": {"r²SCAN+rVV10": 1.41, "HSE06-D3(BJ)": 1.39, "rev-vdW-DF2": 1.3, "RPBE": 2.06, "ωB97M-V": 1.42}, "agreement": "The slab's 4 methods with dispersion span 0.12 eV, or 9% of r²SCAN+rVV10's value.", "zero_point_term_to_add_eV": {"r²SCAN+rVV10": -0.01}}, {"quantity": "adsorption energy", "definition": "The energy of the path's start less that of the reactants apart. It's negative where the gas binds, before it reacts. Only places near the reacting sites were searched.", "eV": {"r²SCAN+rVV10": -0.14, "HSE06-D3(BJ)": -0.19, "rev-vdW-DF2": -0.13, "RPBE": 0.08, "ωB97M-V": -0.16}, "agreement": "The slab's 4 methods with dispersion agree on the sign, and span 0.06 eV, or 43% of r²SCAN+rVV10's value. RPBE, without dispersion, has the opposite sign to r²SCAN+rVV10.", "zero_point_term_to_add_eV": {"r²SCAN+rVV10": 0.02}}, {"quantity": "reaction energy", "definition": "The energy of the products apart less that of the reactants apart. It's negative where the step releases energy. The surface after was relaxed from this path's end, and may not be in its lowest form.", "eV": {"r²SCAN+rVV10": 0.01, "HSE06-D3(BJ)": 0.03, "rev-vdW-DF2": 0.03, "RPBE": -0.17, "ωB97M-V": -0.03}, "agreement": "The slab's 4 methods with dispersion lie on both sides of zero, and span 0.06 eV.", "zero_point_term_to_add_eV": {"r²SCAN+rVV10": 0.03}}, {"quantity": "reaction energy before anything leaves", "definition": "The energy of the path's end less that of the reactants apart.", "eV": {"r²SCAN+rVV10": 0.05, "HSE06-D3(BJ)": -0.02, "rev-vdW-DF2": 0.1, "RPBE": 0.87, "ωB97M-V": -0.15}, "agreement": "The slab's 4 methods with dispersion disagree on the sign, and span 0.25 eV. RPBE, without dispersion, has the same sign as r²SCAN+rVV10.", "zero_point_term_to_add_eV": {"r²SCAN+rVV10": 0.06}}, {"quantity": "desorption energy of what leaves", "definition": "The energy of the products apart less that of the path's end. It includes the surface's relaxation afterwards, and no barrier to it was searched for.", "eV": {"r²SCAN+rVV10": -0.04, "HSE06-D3(BJ)": 0.05, "rev-vdW-DF2": -0.07, "RPBE": -1.03, "ωB97M-V": 0.12}, "agreement": "The slab's 4 methods with dispersion disagree on the sign, and span 0.19 eV. RPBE, without dispersion, has the same sign as r²SCAN+rVV10.", "zero_point_term_to_add_eV": {"r²SCAN+rVV10": -0.03}}], "rate_constants": {"about": "log₁₀ of rates in s⁻¹ over one saddle at one site, by harmonic transition-state theory. Each takes its method's energies, and r²SCAN+rVV10's quantum vibrations of the atoms that the zero-point terms cover, with those under 50 cm⁻¹ raised to that. The spread is that of the methods with dispersion. It isn't the whole error, since tunnelling, other paths, anharmonic motion and the other atoms' entropy are left out. None is given where a barrier is too low for the theory, or from a molecule that the method binds by under 3kT. They haven't been checked against measurements, and aren't rates of growth or etching.", "tables": [{"of": "From the gas over saddle 2. It's for a free site and an ideal gas at 1 Torr, and holds while adsorbed molecules mostly desorb again. None is given where they would mostly fill the site.", "rates": [{"celsius": 400, "log10_per_second": {"r²SCAN+rVV10": -7.2, "HSE06-D3(BJ)": -6.7, "rev-vdW-DF2": -6.4, "RPBE": -13.1, "ωB97M-V": -7.1}, "spread_in_decades": 0.8}, {"celsius": 600, "log10_per_second": {"r²SCAN+rVV10": -4.9, "HSE06-D3(BJ)": -4.4, "rev-vdW-DF2": -4.3, "RPBE": -9.4, "ωB97M-V": -4.8}, "spread_in_decades": 0.6}, {"celsius": 800, "log10_per_second": {"r²SCAN+rVV10": -3.3, "HSE06-D3(BJ)": -3.0, "rev-vdW-DF2": -2.9, "RPBE": -7.0, "ωB97M-V": -3.3}, "spread_in_decades": 0.4}, {"celsius": 1000, "log10_per_second": {"r²SCAN+rVV10": -2.3, "HSE06-D3(BJ)": -2.0, "rev-vdW-DF2": -1.9, "RPBE": -5.4, "ωB97M-V": -2.2}, "spread_in_decades": 0.4}]}]}, "states": {"about": "All of these are r²SCAN+rVV10's, unless a key names another method. An atom's number is its place in the cell, and a bonded neighbour is any atom within about 1.3 times the sum of the covalent radii, which at a saddle can be a mere contact. Energies count from the surface before the step, with any arriving gas far away. An imaginary wavenumber is from DFT's curvature along a direction that the optimiser's model gave, so its size is a lower limit. Stiff vibrations are the harmonic ones above 1300 cm⁻¹, of the atoms around the reacting bonds alone. Bader's charges are left out where their basins were doubtful, and on a slab with covalent bonds between like atoms, where their signs can mislead. Löwdin's are on another scale, and are too positive by the electrons that their orbitals miss, as their mean shows. A slab's gap and edges are those of the whole thin slab at its k-points, surface states and underside included, so they aren't the material's own. Those points omit Γ, so they can overstate even the slab's gap, and serve only to compare states. Where a molecule has no bound empty level, its LUMO is a state of its box. The dipole is the whole cell's, and is positive where its positive end is on top.", "in_order": [{"state": "the surface before the step", "is": "a minimum", "lengths_Å": {"Ge11–Cl159": 2.16}, "bonded_neighbours_Å": {"Ge11": "Cl159 2.16, Si23 2.40, Si27 2.40, Ge12 2.50", "Cl159": "Ge11 2.16"}, "loewdin_charges_e": {"Ge11": 0.28, "Cl159": -0.21, "mean of all atoms": 0.04}, "gap_eV": {"r²SCAN+rVV10": 1.85, "HSE06-D3(BJ)": 2.32}, "band_edges_from_the_vacuum_eV": {"r²SCAN+rVV10": {"highest_filled": -6.45, "lowest_empty": -4.6}, "HSE06-D3(BJ)": {"highest_filled": -6.78, "lowest_empty": -4.47}}, "dipole_e_Å": -1.29}, {"state": "the arriving gas", "is": "a molecule of GeH₄", "lengths_Å": {"H162–Ge161": 1.52}, "stiff_vibrations_per_cm": [2165, 2175, 2176, 2176], "bonded_neighbours_Å": {"Ge161": "H162 1.52, H165 1.52, H164 1.52, H163 1.52", "H162": "Ge161 1.52"}, "loewdin_charges_e": {"Ge161": 0.39, "H162": -0.04, "mean of all atoms": 0.04}, "homo_lumo_gap_eV": {"r²SCAN+rVV10": 8.5, "HSE06-D3(BJ)": 8.66}}, {"state": "the path's start", "is": "a minimum", "energy_eV": -0.14, "lengths_Å": {"H162–Ge11": 4.7, "Ge161–Cl159": 3.71, "H162–Ge161": 1.52, "Ge11–Cl159": 2.16}, "stiff_vibrations_per_cm": [2152, 2161, 2170, 2177], "bonded_neighbours_Å": {"Ge11": "Cl159 2.16, Si27 2.39, Si23 2.39, Ge12 2.50", "Cl159": "Ge11 2.16", "Ge161": "H162 1.52, H163 1.52, H164 1.52, H165 1.52", "H162": "Ge161 1.52"}, "loewdin_charges_e": {"Ge11": 0.27, "Cl159": -0.21, "Ge161": 0.37, "H162": -0.05, "mean of all atoms": 0.04}, "gap_eV": {"r²SCAN+rVV10": 1.85, "HSE06-D3(BJ)": 2.31}, "dipole_e_Å": -1.33}, {"state": "saddle 1", "is": "a saddle", "energy_eV": 1.07, "lengths_Å": {"H162–Ge11": 1.82, "Ge161–Cl159": 3.39, "H162–Ge161": 1.61, "Ge11–Cl159": 2.86}, "angles_deg": {"Ge161–H162–Ge11": 157, "Cl159–Ge11–H162": 75, "H162–Ge161–Cl159": 61, "Ge11–Cl159–Ge161": 64}, "imaginary_wavenumber_per_cm": 101, "stiff_vibrations_per_cm": [1789, 2172, 2210, 2224], "bonded_neighbours_Å": {"Ge11": "H162 1.82, Si27 2.35, Si23 2.37, Ge12 2.50", "Cl159": "Si27 2.62", "Ge161": "H163 1.51, H164 1.51, H165 1.52, H162 1.61", "H162": "Ge161 1.61, Ge11 1.82"}, "loewdin_charges_e": {"Ge11": 0.24, "Cl159": -0.45, "Ge161": 0.54, "H162": -0.09, "mean of all atoms": 0.04}, "gap_eV": {"r²SCAN+rVV10": 1.39, "HSE06-D3(BJ)": 1.87}, "dipole_e_Å": -0.85, "other_bonds_since_the_reactants": "Si27–Cl159 formed"}, {"state": "intermediate 1", "is": "a minimum", "energy_eV": 0.96, "lengths_Å": {"H162–Ge11": 1.83, "Ge161–Cl159": 3.54, "H162–Ge161": 1.61, "Ge11–Cl159": 3.32}, "other_bonds_since_the_reactants": "Si27–Cl159 formed"}, {"state": "saddle 2", "is": "a saddle", "energy_eV": 1.27, "lengths_Å": {"H162–Ge11": 1.63, "Ge161–Cl159": 2.7, "H162–Ge161": 1.76, "Ge11–Cl159": 3.19}, "angles_deg": {"Ge161–H162–Ge11": 158, "Cl159–Ge11–H162": 58, "H162–Ge161–Cl159": 71, "Ge11–Cl159–Ge161": 68}, "imaginary_wavenumber_per_cm": 189, "stiff_vibrations_per_cm": [1728, 2094, 2197, 2239], "bonded_neighbours_Å": {"Ge11": "H162 1.63, Si27 2.36, Si23 2.38, Ge12 2.47", "Cl159": "Ge161 2.70", "Ge161": "H164 1.51, H163 1.51, H165 1.54, H162 1.76, Cl159 2.70", "H162": "Ge11 1.63, Ge161 1.76"}, "loewdin_charges_e": {"Ge11": 0.19, "Cl159": -0.45, "Ge161": 0.61, "H162": -0.07, "mean of all atoms": 0.04}, "gap_eV": {"r²SCAN+rVV10": 1.66, "HSE06-D3(BJ)": 2.16}, "dipole_e_Å": -0.88}, {"state": "the path's end", "is": "a minimum", "energy_eV": 0.05, "lengths_Å": {"H162–Ge11": 1.52, "Ge161–Cl159": 2.18, "H162–Ge161": 2.98, "Ge11–Cl159": 3.39}, "stiff_vibrations_per_cm": [2122, 2175, 2200, 2201], "bonded_neighbours_Å": {"Ge11": "H162 1.52, Si23 2.38, Si27 2.39, Ge12 2.47", "Cl159": "Ge161 2.18", "Ge161": "H165 1.52, H164 1.52, H163 1.52, Cl159 2.18", "H162": "Ge11 1.52"}, "loewdin_charges_e": {"Ge11": 0.08, "Cl159": -0.27, "Ge161": 0.61, "H162": -0.01, "mean of all atoms": 0.04}, "gap_eV": {"r²SCAN+rVV10": 1.86, "HSE06-D3(BJ)": 2.32}, "dipole_e_Å": -0.79}, {"state": "the surface after the step", "is": "a minimum", "lengths_Å": {"H162–Ge11": 1.53}, "stiff_vibrations_per_cm": [2109], "bonded_neighbours_Å": {"Ge11": "H162 1.53, Si27 2.39, Si23 2.39, Ge12 2.49", "H162": "Ge11 1.53"}, "loewdin_charges_e": {"Ge11": 0.07, "H162": 0.02, "mean of all atoms": 0.04}, "gap_eV": {"r²SCAN+rVV10": 1.85, "HSE06-D3(BJ)": 2.32}, "band_edges_from_the_vacuum_eV": {"r²SCAN+rVV10": {"highest_filled": -6.37, "lowest_empty": -4.52}, "HSE06-D3(BJ)": {"highest_filled": -6.71, "lowest_empty": -4.39}}, "dipole_e_Å": -1.19}, {"state": "the leaving gas", "is": "a molecule of GeH₃Cl", "lengths_Å": {"Ge161–Cl159": 2.15}, "stiff_vibrations_per_cm": [2168, 2184, 2184], "bonded_neighbours_Å": {"Cl159": "Ge161 2.15", "Ge161": "H163 1.52, H164 1.52, H165 1.52, Cl159 2.15"}, "loewdin_charges_e": {"Cl159": -0.29, "Ge161": 0.65, "mean of all atoms": 0.05}, "homo_lumo_gap_eV": {"r²SCAN+rVV10": 6.65, "HSE06-D3(BJ)": 7.32}}]}, "structures": {"about": "Positions in Å of the reacting groups and the atoms that hold them, with the vacuum along +z. The slab is periodic in its plane, so two bonded atoms may be printed a cell apart. The minima and saddles are r²SCAN+rVV10's.", "the path's start": "Ge11 8.36 7.69 14.99; Ge12 10.86 7.69 15.00; Si23 7.77 5.72 13.76; Si27 7.77 9.65 13.76; Cl159 7.60 7.69 17.02; Ge161 9.16 6.32 20.09; H162 9.81 5.58 18.94; H163 9.42 7.82 19.96; H164 7.66 6.06 20.07; H165 9.73 5.82 21.41", "saddle 1": "Ge11 8.45 7.66 14.85; Ge12 10.94 7.67 14.96; Si23 7.75 5.68 13.73; Si27 7.68 9.65 13.89; Cl159 6.08 8.92 15.84; Ge161 7.98 7.35 18.16; H162 8.39 7.22 16.61; H163 8.19 8.82 18.47; H164 6.54 6.89 18.19; H165 8.95 6.42 18.87", "saddle 2": "Ge11 8.47 7.68 14.87; Ge12 10.94 7.68 14.95; Si23 7.76 5.71 13.75; Si27 7.74 9.66 13.81; Cl159 5.81 9.09 15.93; Ge161 7.07 7.73 17.90; H162 8.09 7.73 16.46; H163 6.68 9.00 18.62; H164 6.03 6.66 17.66; H165 8.34 7.14 18.53", "the path's end": "Ge11 8.41 7.65 15.04; Ge12 10.88 7.68 14.96; Si23 7.79 5.74 13.75; Si27 7.79 9.63 13.85; Cl159 5.82 9.34 16.43; Ge161 6.32 8.91 18.51; H162 8.04 7.53 16.51; H163 5.45 9.86 19.32; H164 5.97 7.45 18.71; H165 7.80 9.18 18.64"}, "run_times": ["relaxations with the learned potential PET-MAD and D3(BJ) (160 atoms): 29 s on 8 vCPUs (AMD EPYC).", "search for the step's paths with the learned potential PET-MAD and D3(BJ) (165 atoms): 3,788 s on 16 vCPUs (AMD EPYC).", "r²SCAN+rVV10 relaxation in our DFT code, with the learned potential PET-MAD choosing the steps, 3 runs (160 to 165 atoms): 53 to 104 s each on 16 vCPUs (AMD EPYC, Intel Xeon).", "r²SCAN+rVV10 single point in our DFT code, with a search for lower electronic states, 8 runs (160 to 165 atoms): 156 to 197 s each on 16 vCPUs (AMD EPYC).", "r²SCAN+rVV10 relaxation of a molecule in our DFT code, with the learned potential PET-MAD choosing the steps, 2 runs (5 atoms): 18 to 27 s each on 8 vCPUs (AMD EPYC).", "r²SCAN+rVV10 single point of a molecule in our DFT code, with a search for lower electronic states, 2 runs (5 atoms): 19 to 30 s each on 8 vCPUs (AMD EPYC).", "r²SCAN+rVV10 search for saddles and their ends in our DFT code, with the learned potential PET-MAD choosing the steps (165 atoms): 1,775 s on 16 vCPUs (AMD EPYC).", "rev-vdW-DF2 single point of a molecule in our DFT code, with a search for lower electronic states, 2 runs (5 atoms): 11 to 21 s each on 8 vCPUs (AMD EPYC).", "RPBE single point of a molecule in our DFT code, with a search for lower electronic states, 2 runs (5 atoms): 6 to 12 s each on 8 vCPUs (AMD EPYC).", "HSE06-D3(BJ) single point of a molecule in our DFT code, with a search for lower electronic states, 2 runs (5 atoms): 16 to 31 s each on 8 vCPUs (AMD EPYC).", "ωB97M-V single point of a molecule in our DFT code, with a search for lower electronic states, 2 runs (5 atoms): 36 to 55 s each on 8 vCPUs (AMD EPYC).", "rev-vdW-DF2 single point in our DFT code, with a search for lower electronic states (160 atoms): 111 s on 16 vCPUs (AMD EPYC).", "RPBE single point in our DFT code, with a search for lower electronic states (160 atoms): 87 s on 16 vCPUs (AMD EPYC).", "HSE06-D3(BJ) single point in our DFT code, with a search for lower electronic states (160 atoms): 21 s on one H200.", "ωB97M-V single point in our DFT code, with a search for lower electronic states (160 atoms): 74 s on one H200.", "rev-vdW-DF2 single points on 5 structures in our DFT code, with a search for lower electronic states (165 atoms): 593 s on 16 vCPUs (AMD EPYC).", "RPBE single points on 5 structures in our DFT code, with a search for lower electronic states (165 atoms): 395 s on 16 vCPUs (AMD EPYC).", "HSE06-D3(BJ) single points on 5 structures in our DFT code, with a search for lower electronic states (165 atoms): 134 s on one H200.", "ωB97M-V single points on 5 structures in our DFT code, with a search for lower electronic states (165 atoms): 387 s on one H200.", "r²SCAN+rVV10 force constants by finite differences in our DFT code, 6 runs (160 to 165 atoms): 492 to 1,457 s each on 16 vCPUs (AMD EPYC).", "r²SCAN+rVV10 force constants by finite differences in our DFT code, 2 runs (5 atoms): 53 to 94 s each on 8 vCPUs (AMD EPYC)."]}